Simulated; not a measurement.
{"formula": "CuMnGaO4", "space_group": "P4_122", "property": "magnetic ground state among collinear orders", "method": {"name": "r²SCAN+U (U = 3 eV on Cu and 1.7 eV on Mn)", "program": "dft", "known_error": "On oxides and halides with a U in our tests, it told rightly whether a magnet has a net moment or is an antiferromagnet in 158 of 184, missed measured ordered moments by 0.3 μB on average, and gave an order to 10 of 11 that really have none. Its competing phases and elements may have used any of our builds. Put on one zero, their energies agreed within 0.13 meV per atom in nine of ten, but about one magnetic run in fifty ended in another state."}, "notes": ["The moments are spins alone, and a site's is that within a sphere whose radius is about 0.4 of its atom's shortest bond.", "A label such as O1 counts that element's sites, in the structure's order.", "In our tests on oxides, the gap in r²SCAN with a U missed measured ones by 0.5 eV on average, and was about as often too wide as too narrow."], "caution": "Some of these results are doubtful; see the notes after them.", "values": {"magnetic_order": "ferromagnetic", "kind_of_order_is_decided_in_this_method": true, "net_moment_μB_per_formula_unit": 3.0, "magnetisation_T": 0.48, "site_moments_μB": {"Cu": -0.17, "Mn": 2.92, "O1": -0.07, "O2": -0.04}, "list_of_orders": [{"order": "parallel spins", "energy_meV_per_magnetic_atom": 0}, {"order": "spins opposed in none of the Mn–Mn pairs at 2.93 Å and half at 5.11 Å", "energy_meV_per_magnetic_atom": 5.5}, {"order": "spins opposed in none of the Mn–Mn pairs at 2.93 Å and all at 5.11 Å", "energy_meV_per_magnetic_atom": 6.5}, {"order": "spins opposed in half of the Mn–Mn pairs at 2.93 Å and 2/3 at 5.11 Å", "energy_meV_per_magnetic_atom": 26}, {"order": "spins opposed in all of the Mn–Mn pairs at 2.93 Å and 2/3 at 5.11 Å", "energy_meV_per_magnetic_atom": 42}]}, "structure": {"cell": {"a": 5.889, "c": 8.317}, "sites": [["Cu", "4c", 0.2502, 0.2502, 0.375], ["Mn", "4a", 0, 0.2478, 0], ["Ga", "4b", 0.5, 0.2497, 0], ["O", "8d", 0.0245, 0.2438, 0.7673], ["O", "8d", 0.2438, 0.4671, 0.9878]], "relaxed_in": "r²SCAN+U (U = 3 eV on Cu and 1.7 eV on Mn)", "starting_structure": "a calculated one from the Open Quantum Materials Database"}, "ground_state": {"method": "r²SCAN+U", "program": "dft", "energy_above_hull_meV_per_atom": 36}, "notes_on_the_results": {"notes": ["By their coarse meshes of k-points, the list's energies can be several meV off.", "This is the lowest state found from eight collinear starts. The list's distances and energies, per Mn, are from rougher runs with fewer k-points, on the structure relaxed from parallel spins. With the full k-points, and relaxed only where that promised a gain, the best other state lies 5.5 meV per Mn higher. The list leaves out further states, from +26 up.", "The electrons with a U may settle in several states, and this is the lowest that a search found in this cell."]}}